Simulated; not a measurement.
{"formula": "Ba3Sn2Sb4", "space_group": "C2/c", "property": "spin–orbit splittings at the band edges", "method": {"name": "r²SCAN with spin–orbit coupling", "program": "dft", "known_error": "In our tests on 11 semiconductors with no atom heavier than tellurium, r²SCAN's split-off energies were typically 5% under the measured ones (in Carrier and Wei, arXiv:cond-mat/0403409), while its gaps are usually too narrow, and its spin splittings have had only one test against measurement (Sakano et al., arXiv:1205.3005)."}, "notes": ["The bands, and so the gap, were made self-consistent with spin–orbit coupling, with no atom moved.", "The crystal has an inversion, which with time reversal keeps every level twofold, so no band's spins are split.", "Coordinates of k are in the reciprocal axes of the conventional cell."], "caution": "The crystal's structure or ground state is in some doubt; see the notes after the results.", "structure": {"cell": {"a": 10.497, "b": 19.162, "c": 8.295, "beta": 122.04}, "sites": [["Ba", "4e", 0, 0.0656, 0.25], ["Ba", "4e", 0, 0.3169, 0.25], ["Ba", "4e", 0, 0.5626, 0.25], ["Sn", "8f", 0.1581, 0.1754, 0.8454], ["Sb", "8f", 0.2458, 0.4428, 0.2522], ["Sb", "8f", 0.2459, 0.3053, 0.7615]], "relaxed_in": "r²SCAN+rVV10", "starting_structure": "a guess, made by putting other elements into another crystal's structure, and relaxing or resizing it with learned potentials"}, "values": {"r²SCAN_gap_without_the_coupling_eV": 0.42, "r²SCAN_gap_with_the_coupling_eV": 0.37, "valence_top_at": "Γ", "conduction_bottom_at": "near k = (0.18, 0.01, 0.29)", "valence_spin_splitting_meV": 0, "valence_spin_splitting_coefficient_α_eV_Å": 0, "conduction_spin_splitting_meV": 0, "conduction_spin_splitting_coefficient_α_eV_Å": 0}, "ground_state": {"method": "r²SCAN+rVV10", "program": "dft", "energy_above_hull_meV_per_atom": 5, "magnetic_order": "none"}, "notes_on_the_results": {"notes": ["Without the coupling, neither edge is a threefold level that lies clear of the other bands, so no split-off energy is given.", "The remaining notes are on the crystal's structure and ground state.", "Learned potentials relaxed some other structures of this formula and put them higher, and DFT didn't calculate them, so one may still be lower.", "In r²SCAN+rVV10, a gap as narrow as this crystal's is often half the real one, or less."]}, "run_times": {"this_property": ["r²SCAN single point (18 atoms, 16 k-points): 43 s on 4 vCPUs (Intel Xeon).", "r²SCAN single point (18 atoms, 60 k-points): 26 s on 16 vCPUs (Intel Xeon).", "r²SCAN single point with band energies, 3 runs (18 atoms, 36 k-points): from 11 s (bands at 22 k-points) to 48 s (bands at 91 k-points) on 16 vCPUs, summing to 70 s.", "r²SCAN+SOC single point with band energies (18 atoms, 24 k-points, with a search for the band edges over many further k-points): 27 s on 16 vCPUs (AMD EPYC).", "Together these used 36 vCPU-minutes."]}}